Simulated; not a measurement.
{"formula": "Hf3Zn3N", "space_group": "Fd-3m", "property": "dilute substitutional solute", "of": {"solute": "O", "on_the_site_of": "N"}, "method": {"name": "r²SCAN supercell, relaxed in a fixed cell and corrected for its strain", "program": "dft", "known_error": "In pure non-magnetic metals, plain r²SCAN missed 22 measured heats of solution by 0.13 eV on average and up to 0.5, 32 changes of volume by 0.6 Å³ and up to 3.8, with transition metals' the worst, and 18 bindings with a vacancy by 0.07 eV and up to 0.2, and all three heats at saturation were 0.3 to 0.7 eV too high; no compound was checked."}, "notes": ["One atom of O took the place of one of N in a supercell of 56 atoms that repeats every 8.4 Å, and the atoms were relaxed in the fixed cell.", "The values leave out spin–orbit coupling."], "structure": {"origin_choice": 2, "cell": {"a": 11.941}, "sites": [["Hf", "48f", 0.4385, 0.125, 0.125], ["Zn", "16c", 0, 0, 0], ["Zn", "32e", 0.2065, 0.2065, 0.2065], ["N", "16d", 0.5, 0.5, 0.5]], "relaxed_in": "r²SCAN", "starting_structure": "a calculated one from the Materials Project"}, "values": {"replaces": "N", "heat_of_solution_from_its_element_eV": -5.23, "chemical_potential_of_the_replaced_atom_for_that_heat_from_its_element_eV": -3.96, "heat_of_solution_at_saturation_eV": 0.38, "change_of_volume_Å3_per_solute_atom": 0.5}, "ground_state": {"method": "r²SCAN", "program": "dft", "energy_above_hull_meV_per_atom": 0, "magnetic_order": "none"}, "notes_on_the_results": {"notes": ["Its heat of solution on N is −5.23 eV, counted from O₂ molecules, so dissolving it gives off heat. That is for the growth of the host that favours the solute most, with a chemical potential, counted from the element at 0 K, of −3.96 eV for N, in equilibrium with solid Hf₆Zn₆N from the Materials Project. At saturation the heat on N is 0.38 eV, with chemical potentials, counted from the elements at 0 K, of −5.59 eV for O and −3.93 eV for N, in equilibrium with solid HfZn₂ from the Materials Project, solid HfO₂ from the Materials Project and solid Hf₆Zn₆O (structure by analogy). That heat depends on how stable solid Hf₆Zn₆O really is, for which only a predicted structure was used. The higher the heat at saturation, the less dissolves there. The other elements' sites weren't calculated, and may be cheaper.", "Relaxing moves the nearest atoms: 6 Hf by 0.03 Å outwards. The O stays on the site, and as nearest neighbours has 6 Hf at 2.26 Å. By the cell's stress and the host's bulk modulus, each atom of O would swell the crystal by 0.5 Å³, or 3% of a mean atom's volume. This state has no moments, and no run started with one on the solute.", "No site between the atoms was calculated. The cell was relaxed again after the O had been pushed 0.3 Å off its place, so that no symmetry could hold it. That gained no more than 0.02 eV. A lower form may still have been missed. Zero-point motion and the entropy of vibrations are left out."]}, "run_times": {"this_property": ["Choice of a supercell: 2 s on 16 vCPUs (AMD EPYC).", "r²SCAN single point, 4 runs: from 18 s (28 atoms, 400 k-points) to 2.5 min (56 atoms, 200 k-points) on 16 vCPUs (AMD EPYC), summing to 3.9 min.", "r²SCAN relaxation in a fixed cell, 3 runs (56 atoms, 25 k-points): from 22 s (3 steps) to 1.9 min (5 steps) on 16 vCPUs (AMD EPYC), summing to 2.8 min.", "Together these used 1.8 vCPU-hours.", "Its runs, timed or not, include those on the perfect crystal, but not any shared ones behind its elements' energies and its competing phases."]}}